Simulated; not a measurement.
{"formula": "Sn2Sb2Te5", "space_group": "P-3m1", "property": "phonon spectrum", "method": {"name": "harmonic phonons by finite displacements in r²SCAN+rVV10", "program": "The DFT code for the forces and phonopy 4.13 for the interpolation, with our own scripts for the force constants and sums", "known_error": "In our tests of r²SCAN on insulators without moments, the highest optical frequency at Γ, without any longitudinal shift, was typically 1.3% from the measured one (91 crystals) and the entropy at 298 K 1.2% (62), with nine in ten within about 6 and 4%, but one soft polar mode was 30% too low."}, "notes": ["The force constants are from frozen waves at 4 distinct wavevectors, on a superlattice that is at least 8 Å across.", "The LO–TO splitting is from Born charges and ε∞ found by perturbation theory with r²SCAN.", "The sums over the modes are given whether or not the crystal survives to each temperature, and leave out anharmonicity and thermal expansion.", "An instability between the calculated wavevectors could be missed, as could a weak one to a uniform strain.", "The Debye temperature is that of a Debye spectrum with the same mean frequency, and can lie far from the usual one, which rests on the sound waves.", "The dispersion's lines are in the reciprocal axes of the conventional cell, and run from Γ up to the wave that doubles the primitive cell. A point with * is interpolated, which is least sure for the lowest branches, and can make a real mode imaginary. At ζ = 0 the longitudinal modes have their shift for that direction. On a superlattice under 10 Å across, a low mode with * can be off by half or more, as one was in our test of HfVGe.", "The values leave out spin–orbit coupling.", "The remaining notes are on the crystal's structure and ground state.", "Without spin–orbit coupling, a narrow gap in r²SCAN+rVV10 of a compound of Sb, Te, Hg or Tl can be too wide as well as too narrow.", "With spin–orbit coupling a gap in r²SCAN+rVV10 is usually too narrow, so it needn't be nearer the real one than the gap without."], "caution": "Some of these results are doubtful; see the notes after them.", "structure": {"cell": {"a": 4.369, "c": 17.587}, "sites": [["Sn", "2d", "1/3", "2/3", 0.1076], ["Sb", "2c", 0, 0, 0.3246], ["Te", "1a", 0, 0, 0], ["Te", "2d", "1/3", "2/3", 0.4179], ["Te", "2d", "1/3", "2/3", 0.7872]], "relaxed_in": "r²SCAN+rVV10", "starting_structure": "a calculated one, made by putting other elements into a structure from the Materials Project or the Crystallography Open Database and relaxing it with the learned potential PET-OMat"}, "values": {"has_imaginary_modes": false, "highest_frequency_cm-1": 162, "optical_frequencies_at_gamma_cm-1": [26, 26, 36, 36, 42, 48, 48, 64, 68, 68, 92, 92, 96, 100, 100, 101, 104, 104, 108, 108, 115, 138, 159, 162], "frequencies_at_zone_boundary_cm-1": {"A": [12, 12, 19, 23, 23, 34, 48, 48, 60, 60, 67, 67, 68, 80, 80, 95, 100, 100, 106, 106, 108, 108, 112, 134, 138, 160, 162], "L": [32, 40, 48, 50, 57, 58, 62, 66, 68, 72, 73, 76, 78, 80, 83, 88, 90, 92, 102, 103, 103, 105, 108, 110, 121, 143, 144], "M": [34, 41, 46, 48, 59, 60, 61, 67, 68, 71, 72, 75, 75, 79, 87, 88, 90, 96, 101, 102, 102, 105, 109, 110, 119, 143, 144]}, "dispersion_cm-1": {"(ζ, 0, 0)": {"ζ = 0": [0, 0, 0, 26, 26, 36, 42, 47, 47, 64, 68, 68, 92, 92, 96, 99, 100, 101, 103, 104, 108, 108, 115, 131, 138, 159, 162], "ζ = 1/4*": [38, 45, 45, 46, 54, 57, 61, 62, 67, 72, 74, 74, 88, 89, 92, 94, 95, 95, 97, 98, 103, 105, 120, 125, 130, 141, 146], "ζ = 1/2": [34, 41, 46, 48, 59, 60, 61, 67, 68, 71, 72, 75, 75, 79, 87, 88, 90, 96, 101, 102, 102, 105, 109, 110, 119, 143, 144]}, "(ζ, ζ, 0)": {"ζ = 0": [0, 0, 0, 26, 26, 36, 42, 47, 47, 64, 68, 68, 92, 92, 96, 99, 100, 101, 103, 104, 108, 108, 115, 131, 138, 159, 162], "ζ = 1/3*": [49, 53, 54, 54, 57, 57, 65, 70, 70, 84, 85, 85, 88, 91, 92, 92, 93, 93, 98, 99, 99, 101, 105, 105, 106, 120, 120], "ζ = 1/2": [34, 41, 46, 48, 59, 60, 61, 67, 68, 71, 72, 75, 75, 79, 87, 88, 90, 96, 101, 102, 102, 105, 109, 110, 119, 143, 144]}, "(0, 0, ζ)": {"ζ = 0": [0, 0, 0, 26, 26, 36, 36, 42, 47, 47, 65, 68, 68, 92, 92, 96, 100, 100, 104, 104, 108, 108, 112, 133, 138, 160, 162], "ζ = 1/4*": [9, 9, 12, 25, 25, 38, 45, 45, 50, 50, 67, 67, 67, 87, 87, 95, 100, 100, 105, 105, 108, 108, 112, 133, 138, 160, 162], "ζ = 1/2": [12, 12, 19, 23, 23, 34, 48, 48, 60, 60, 67, 67, 68, 80, 80, 95, 100, 100, 106, 106, 108, 108, 112, 134, 138, 160, 162]}}, "density_of_states": {"bin_width_cm-1": 10, "percent_of_modes": [0, 0, 1, 2, 9, 11, 11, 8, 12, 18, 11, 4, 4, 4, 3, 1, 0]}, "mean_frequency_cm-1": 85, "mean_frequency_by_element_cm-1": {"Sn": 78, "Sb": 84, "Te": 88}, "debye_temperature_of_the_mean_frequency_K": 163, "widest_gap_cm-1": 0, "zero_point_energy_meV_per_atom": 15.8, "vibrational_free_energy_meV_per_atom": {"50 K": 14, "100 K": 5, "200 K": -28, "298 K": -73, "600 K": -256, "1000 K": -560}, "vibrational_entropy_J_per_K_mol_atoms": {"50 K": 9.9, "100 K": 23.1, "200 K": 39.2, "298 K": 49.0, "600 K": 66.3, "1000 K": 79.0}, "isochoric_heat_capacity_J_per_K_mol_atoms": {"50 K": 15.6, "100 K": 21.9, "200 K": 24.1, "298 K": 24.6, "600 K": 24.8, "1000 K": 24.9}, "isochoric_specific_heat_at_298_K_J_per_g_K": 0.198, "mean_on_site_force_constant_N_per_m": {"Sn": 47, "Sb": 60, "Te": 62}, "rms_displacement_along_one_axis_at_298_K_Å": {"Sn": 0.119, "Sb": 0.127, "Te": 0.103}, "rms_displacement_along_one_axis_at_0_K_Å": {"Sn": 0.045, "Sb": 0.045, "Te": 0.041}, "rms_displacement_by_axis_at_298_K_Å": {"Sn": {"c": 0.128, "perpendicular to c": 0.114}, "Sb": {"c": 0.138, "perpendicular to c": 0.121}, "Te": {"c": 0.111, "perpendicular to c": 0.1}}}, "ground_state": {"method": "r²SCAN+rVV10", "program": "dft", "energy_above_hull_meV_per_atom": 2, "magnetic_order": "none"}, "notes_on_the_results": {"notes": ["The optical frequencies at Γ are without the shift of the longitudinal modes, which takes none above the highest.", "The zone's boundary is listed only where a wave doubles the cell. The softest mode there has 40% of its kinetic energy on Te, 30% on Sn and 30% on Sb, and moves the atoms mostly perpendicular to c.", "The spectrum has no gap wider than 6 cm⁻¹.", "The displacements are rough, since they rest on long waves that slide layers, chains or molecules past one another."]}, "run_times": {"this_property": ["r²SCAN+rVV10 single point (9 atoms, 288 k-points): 25 s on 4 vCPUs (AMD EPYC).", "r²SCAN+rVV10 single point, 36 runs: from 20 s (9 atoms, 288 k-points) to 63 s (18 atoms, 144 k-points) on 16 vCPUs (AMD EPYC), summing to 26 min.", "r²SCAN DFPT permittivity and Born charges with their ground state (9 atoms, 225 k-points, 2,304-point k-mesh for the density and further k-points of its own for the field's response): 2.7 min on 16 vCPUs (AMD EPYC).", "phonopy, phonon spectrum and thermal properties from given force constants (9 atoms): 2 s on 4 vCPUs (AMD EPYC).", "phonopy, phonon density of states from given force constants (9 atoms): 2 s on 4 vCPUs (AMD EPYC).", "phonopy, phonon dispersion from given force constants (9 atoms): 2 s on 4 vCPUs (AMD EPYC).", "Together these used 7.6 vCPU-hours."]}}